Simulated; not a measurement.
{"formula": "Y5CuS4", "space_group": "C2/m", "property": "plasma frequency and Fermi velocity", "method": {"name": "r²SCAN", "program": "The DFT code and BoltzTraP2 26.3.1", "known_error": "In our tests on 28 metals, its plasma frequencies missed the measured ones by 13% in the median and were mostly too high, most of all in the magnets Fe and FeSn, at 1.7 and 2.6 times the measured."}, "notes": ["BoltzTraP2 interpolated the bands from 1986 irreducible k-points. The sums over the Fermi surface are at 300 K, without spin–orbit coupling. The plasma frequency is Drude's, unscreened. All electrons are taken to have one mean free path λ, which isn't calculated. Correlations that make electrons heavier are left out."], "structure": {"cell": {"a": 13.198, "b": 3.886, "c": 9.735, "beta": 119.97}, "sites": [["Y", "2a", 0, 0, 0], ["Y", "4i", 0.1957, 0, 0.7947], ["Y", "4i", 0.4001, 0, 0.5996], ["Cu", "2c", 0, 0, 0.5], ["S", "4i", 0.1979, 0, 0.2965], ["S", "4i", 0.3971, 0, 0.092]], "relaxed_in": "r²SCAN", "starting_structure": "a calculated one from the Alexandria database"}, "values": {"plasma_frequency_eV": 2.5, "rms_fermi_velocity_1e5_m_per_s": 3.44, "resistivity_times_mean_free_path_1e-16_ohm_m2": 29.0, "lowest_plasma_frequency_eV": 2.16, "highest_plasma_frequency_eV": 2.81, "resistivity_times_mean_free_path_along_best_axis_1e-16_ohm_m2": 24.1, "resistivity_times_mean_free_path_along_worst_axis_1e-16_ohm_m2": 35.5}, "ground_state": {"method": "r²SCAN", "program": "dft", "energy_above_hull_meV_per_atom": 18, "magnetic_order": "none"}, "notes_on_the_results": {"notes": ["The plasma frequency is 2.81 eV along b, 2.49 at 7° from a and 2.16 at 7° from the normal to the ab plane, with a root mean square of 2.50. On their own k-mesh, these sums have 0.44 states per eV and atom at the Fermi level.", "The resistivity times λ is 24.1 × 10⁻¹⁶ Ω m² along b, 29.7 at 8° from the normal to the bc plane and 35.5 at 8° from c, with a harmonic mean of 29.0."]}, "run_times": {"this_property": ["r²SCAN single point with band energies, 7 runs (10 atoms, 216 k-points): from 11 s (bands at 111 k-points) to 42 s (bands at 1,986 k-points) on 16 vCPUs (AMD EPYC), summing to 2.2 min.", "BoltzTraP2, band interpolation and Boltzmann transport, 4 runs (10 atoms): from 3 s (4 bands, 111 irreducible k-points) to 19 s (5 bands, 1,986 irreducible k-points) on 4 vCPUs (AMD EPYC), summing to 30 s.", "Together these used 37 vCPU-minutes."]}}